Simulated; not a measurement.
{"formula": "Ta6SnSb", "space_group": "Pm-3", "property": "surface energy and work function", "of": {"face": "(1 1 0)", "terminations": ["SnSb, with 2 Ta at 0.93 Å beneath it as cut", "2 Ta, with 2 Ta at 0.93 Å and 2 Ta at 1.87 Å beneath it as cut"]}, "method": {"name": "r²SCAN on a slab", "program": "dft", "known_error": "In our r²SCAN tests, work functions were 0.2 eV too low on average and up to 0.7 (37 faces of 16 crystals), and five elements' mean surface energies within 21% of measurement; compounds' are untested."}, "notes": ["The surface stress is rough: in our test on one face of a metal, it went from 0.8 to 1.9 N/m with the mesh and the thickness.", "The cut breaks 25.3 Ta–Ta (2.63 to 3.23 Å), 15.2 Ta–Sb (2.95 Å) and 15.2 Ta–Sn (2.96 Å) bonds per nm², for the two new faces together.", "The slab's two sides differ, so its energy and stress are their means, and any pair of numbers is in the order of the terminations.", "The slab is bare and stoichiometric. A learned potential (PET-OMat) chose its cut and starting positions, from which r²SCAN relaxed it, with its middle held. A reconstruction may have been missed, and no other thickness was tried.", "The values leave out spin–orbit coupling."], "values": {"mean_surface_energy_J_per_m2": 2.16, "work_function_eV": [4.48, 3.57], "mean_tensile_surface_stress_averaged_over_directions_N_per_m": 3.4, "outer_atoms_move_out_from_slab_middle_A": [{"Sn": -0.06, "Sb": -0.07}, {"Ta": -0.14}]}, "structure": {"cell": {"a": 5.282}, "sites": [["Ta", "6f", 0.2511, 0, 0.5], ["Sn", "1a", 0, 0, 0], ["Sb", "1b", 0.5, 0.5, 0.5]], "relaxed_in": "r²SCAN", "starting_structure": "a calculated one from the Open Quantum Materials Database", "slab": {"atoms": 24, "thickness_A": 11.2, "surface_cell": {"a": 5.28, "b": 7.47, "gamma": 90.0}}}, "ground_state": {"method": "r²SCAN", "program": "dft", "energy_above_hull_meV_per_atom": 0, "magnetic_order": "none"}, "notes_on_the_results": {"notes": ["Another cut of this face gives 2.19 J/m²."]}, "run_times": {"this_property": ["The learned potential PET-OMat, first guess at the structure, which DFT may not use (8 atoms): 11 s on 4 vCPUs (AMD EPYC).", "The learned potential PET-OMat, screening and relaxations of candidate slabs, 3 runs (at most 112 atoms): from 54 s (1 face) to 98 s (9 faces) on 16 vCPUs (AMD EPYC), summing to 3.5 min.", "r²SCAN relaxation in a fixed cell, 5 runs (cell with vacuum): from 49 s (24 atoms, 35 k-points, 5 steps) to 3.8 min (48 atoms, 20 k-points, 9 steps) on 16 vCPUs (Intel Xeon), summing to 8.0 min.", "r²SCAN single point, 7 runs: from 33 s (16 atoms, 858 k-points) to 2.8 min (48 atoms, 66 k-points, cell with vacuum) on 16 vCPUs (Intel Xeon), summing to 10 min.", "r²SCAN single point, 3 runs (8 atoms): from 50 s (1,573 k-points) to 2.3 min (1,488 k-points) on 4 vCPUs (Intel Xeon), summing to 4.5 min.", "Together these used 6.1 vCPU-hours.", "These runs were for 5 cuts of its faces together."]}}